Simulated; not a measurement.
{"series": "The ions of HfClBrₙ, in the gas", "what_changes": "the number of Br ligands, n", "about": "These values are gathered from the members' own records, and the series may have further members that aren't given here. A pair of members is compared in the methods that have both. The methods disagree on it if two put it in opposite orders, each by more than any stated margin, and it's otherwise too close to tell if one is within that margin. Signs are counted likewise. A percentage is null where the mean size is within the margin. Agreement between methods doesn't show that they're right.", "quantities": [{"quantity": "the vertical ionisation energy, in eV", "methods_and_checks": ["Single points in PySCF, in a triple-zeta basis with diffuse functions (quadruple zeta for CCSD(T)), on ωB97X-D3(BJ) structures, with a shared spin–orbit shift and, unless the value is vertical, zero-point energy. A member may never have been made. The check that follows covers only the members that are marked as within it. On 24 measured vertical ionisation energies of transition metals' compounds (d⁰ and d¹⁰ halides and oxides, metallocenes and two carbonyls), ωB97M-V is off by a mean of 0.22 eV (2.3%), which passes the limit of 5% that was set beforehand, as do its trends."], "members": [{"member": "HfCl", "note": "The spin–orbit shift, which is only rough for a transition metal's ions, is 0.11 eV for this value. In ωB97M-V, HfCl⁺ at the neutral's structure is a mixture of spins (⟨S²⟩ is 0.46, against 0.00 for a pure singlet), and no energy is corrected for that. Its own record has more doubts.", "ωB97M-V": 7.12, "PBE0-D3(BJ)": 7.05, "r²SCAN-D4": 6.94, "B2GP-PLYP-D3(BJ)": 7.09, "CCSD(T)": 7.19}, {"member": "HfClBr", "note": "In ωB97M-V, HfClBr is a mixture of spins (⟨S²⟩ is 0.17, against 0.00 for a pure singlet), and no energy is corrected for that.", "ωB97M-V": 8.24, "PBE0-D3(BJ)": 8.04, "r²SCAN-D4": 8.12, "B2GP-PLYP-D3(BJ)": 7.97, "CCSD(T)": 8.08}, {"member": "HfClBr2", "ωB97M-V": 7.9, "PBE0-D3(BJ)": 7.88, "r²SCAN-D4": 7.93, "B2GP-PLYP-D3(BJ)": 7.82, "CCSD(T)": 7.84}, {"member": "HfClBr3", "ωB97M-V": 10.92, "PBE0-D3(BJ)": 10.5, "r²SCAN-D4": 10.31, "B2GP-PLYP-D3(BJ)": 10.75, "CCSD(T)": 10.95}], "agreement": {"margin": 0.05, "all methods": {"on_each_member's_sign": {"agree": 4, "disagree": 0}, "on_each_pair's_order": {"agree": 6, "disagree": 0}}, "PBE0-D3(BJ) against ωB97M-V": {"on_each_member's_sign": {"agree": 4, "disagree": 0}, "on_each_pair's_order": {"agree": 6, "disagree": 0}, "mean_difference": -0.178, "mean_absolute_difference_as_percent_of_the_mean_size": 2.1, "mean_absolute_difference_in_changes_between_members_as_percent_of_their_mean_size": 11.3}, "r²SCAN-D4 against ωB97M-V": {"on_each_member's_sign": {"agree": 4, "disagree": 0}, "on_each_pair's_order": {"agree": 6, "disagree": 0}, "mean_difference": -0.22, "mean_absolute_difference_as_percent_of_the_mean_size": 2.8, "mean_absolute_difference_in_changes_between_members_as_percent_of_their_mean_size": 16.9}, "B2GP-PLYP-D3(BJ) against ωB97M-V": {"on_each_member's_sign": {"agree": 4, "disagree": 0}, "on_each_pair's_order": {"agree": 6, "disagree": 0}, "mean_difference": -0.138, "mean_absolute_difference_as_percent_of_the_mean_size": 1.6, "mean_absolute_difference_in_changes_between_members_as_percent_of_their_mean_size": 6.9}, "CCSD(T) against ωB97M-V": {"on_each_member's_sign": {"agree": 4, "disagree": 0}, "on_each_pair's_order": {"agree": 6, "disagree": 0}, "mean_difference": -0.03, "mean_absolute_difference_as_percent_of_the_mean_size": 0.9, "mean_absolute_difference_in_changes_between_members_as_percent_of_their_mean_size": 6.6}}}, {"quantity": "the adiabatic ionisation energy, in eV", "methods_and_checks": ["Single points in PySCF, in a triple-zeta basis with diffuse functions (quadruple zeta for CCSD(T)), on ωB97X-D3(BJ) structures, with a shared spin–orbit shift and, unless the value is vertical, zero-point energy. A member may never have been made. Each ion has the lowest form that any start reached. Other isomers weren't searched for, and may lie lower. The check that follows covers only the members that are marked as within it. On 23 measured adiabatic ionisation energies of transition metals' compounds (small oxides, carbonyls, Cp compounds and three monofluorides), ωB97M-V is off by a mean of 0.22 eV (2.9%), which passes the limit of 5% that was set beforehand, as do its trends."], "members": [{"member": "HfCl", "note": "The spin–orbit shift, which is only rough for a transition metal's ions, is 0.11 eV for this value. In the reference determinant of B2GP-PLYP-D3(BJ), HfCl is a mixture of spins (⟨S²⟩ is 0.90, against 0.75 for a pure doublet), which makes B2GP-PLYP-D3(BJ) less sure. Its own record has more doubts.", "ωB97M-V": 6.98, "PBE0-D3(BJ)": 6.92, "r²SCAN-D4": 6.83, "B2GP-PLYP-D3(BJ)": 6.97, "CCSD(T)": 7.07}, {"member": "HfClBr", "note": "In ωB97M-V, HfClBr is a mixture of spins (⟨S²⟩ is 0.17, against 0.00 for a pure singlet), and no energy is corrected for that.", "ωB97M-V": 7.62, "PBE0-D3(BJ)": 7.34, "r²SCAN-D4": 7.29, "B2GP-PLYP-D3(BJ)": 7.39, "CCSD(T)": 7.56}, {"member": "HfClBr2", "ωB97M-V": 7.67, "PBE0-D3(BJ)": 7.61, "r²SCAN-D4": 7.64, "B2GP-PLYP-D3(BJ)": 7.59, "CCSD(T)": 7.66}, {"member": "HfClBr3", "ωB97M-V": 10.5, "PBE0-D3(BJ)": 10.34, "r²SCAN-D4": 10.35, "B2GP-PLYP-D3(BJ)": 10.49, "CCSD(T)": 10.59}], "agreement": {"margin": 0.05, "all methods": {"on_each_member's_sign": {"agree": 4, "disagree": 0}, "on_each_pair's_order": {"agree": 5, "disagree": 0, "too_close_to_tell": 1}}, "PBE0-D3(BJ) against ωB97M-V": {"on_each_member's_sign": {"agree": 4, "disagree": 0}, "on_each_pair's_order": {"agree": 5, "disagree": 0, "too_close_to_tell": 1}, "mean_difference": -0.14, "mean_absolute_difference_as_percent_of_the_mean_size": 1.7, "mean_absolute_difference_in_changes_between_members_as_percent_of_their_mean_size": 7.2}, "r²SCAN-D4 against ωB97M-V": {"on_each_member's_sign": {"agree": 4, "disagree": 0}, "on_each_pair's_order": {"agree": 5, "disagree": 0, "too_close_to_tell": 1}, "mean_difference": -0.165, "mean_absolute_difference_as_percent_of_the_mean_size": 2.0, "mean_absolute_difference_in_changes_between_members_as_percent_of_their_mean_size": 8.5}, "B2GP-PLYP-D3(BJ) against ωB97M-V": {"on_each_member's_sign": {"agree": 4, "disagree": 0}, "on_each_pair's_order": {"agree": 5, "disagree": 0, "too_close_to_tell": 1}, "mean_difference": -0.0825, "mean_absolute_difference_as_percent_of_the_mean_size": 1.0, "mean_absolute_difference_in_changes_between_members_as_percent_of_their_mean_size": 6.9}, "CCSD(T) against ωB97M-V": {"on_each_member's_sign": {"agree": 4, "disagree": 0}, "on_each_pair's_order": {"agree": 5, "disagree": 0, "too_close_to_tell": 1}, "mean_difference": 0.0275, "mean_absolute_difference_as_percent_of_the_mean_size": 0.8, "mean_absolute_difference_in_changes_between_members_as_percent_of_their_mean_size": 5.2}}}, {"quantity": "the adiabatic electron affinity, in eV", "methods_and_checks": ["Single points in PySCF, in a triple-zeta basis with diffuse functions (quadruple zeta for CCSD(T)), on ωB97X-D3(BJ) structures, with a shared spin–orbit shift and, unless the value is vertical, zero-point energy. A member may never have been made. Each ion has the lowest form that any start reached. Other isomers weren't searched for, and may lie lower. The check that follows covers only the members that are marked as within it. On 36 measured adiabatic electron affinities of transition metals' compounds (mostly oxides and carbonyls, with only two halides), ωB97M-V is off by a mean of 0.20 eV (9.8%), which passes the limit of 12% that was set beforehand, as do its trends."], "members": [{"member": "HfCl", "note": "The spin–orbit shift, which is only rough for a transition metal's ions, is 0.14 eV for this value. In the reference determinant of B2GP-PLYP-D3(BJ), HfCl is a mixture of spins (⟨S²⟩ is 0.90, against 0.75 for a pure doublet), which makes B2GP-PLYP-D3(BJ) less sure.", "ωB97M-V": 0.33, "PBE0-D3(BJ)": 0.51, "r²SCAN-D4": 0.6, "B2GP-PLYP-D3(BJ)": 0.36, "CCSD(T)": 0.38}, {"member": "HfClBr", "note": "In ωB97M-V, HfClBr is a mixture of spins (⟨S²⟩ is 0.17, against 0.00 for a pure singlet), and no energy is corrected for that.", "ωB97M-V": 1.3, "PBE0-D3(BJ)": 1.32, "r²SCAN-D4": 1.27, "B2GP-PLYP-D3(BJ)": 1.39, "CCSD(T)": 1.4}, {"member": "HfClBr2", "ωB97M-V": 1.37, "PBE0-D3(BJ)": 1.22, "r²SCAN-D4": 1.13, "B2GP-PLYP-D3(BJ)": 1.35, "CCSD(T)": 1.48}, {"member": "HfClBr3", "ωB97M-V": 1.33, "PBE0-D3(BJ)": 1.25, "r²SCAN-D4": 1.24, "B2GP-PLYP-D3(BJ)": 1.17, "CCSD(T)": 1.27}], "agreement": {"margin": 0.05, "all methods": {"on_each_member's_sign": {"agree": 4, "disagree": 0}, "on_each_pair's_order": {"agree": 3, "disagree": 2, "too_close_to_tell": 1}}, "PBE0-D3(BJ) against ωB97M-V": {"on_each_member's_sign": {"agree": 4, "disagree": 0}, "on_each_pair's_order": {"agree": 3, "disagree": 1, "too_close_to_tell": 2}, "mean_difference": -0.0075, "mean_absolute_difference_as_percent_of_the_mean_size": 9.9, "mean_absolute_difference_in_changes_between_members_as_percent_of_their_mean_size": 34.6}, "r²SCAN-D4 against ωB97M-V": {"on_each_member's_sign": {"agree": 4, "disagree": 0}, "on_each_pair's_order": {"agree": 3, "disagree": 1, "too_close_to_tell": 2}, "mean_difference": -0.0225, "mean_absolute_difference_as_percent_of_the_mean_size": 14.5, "mean_absolute_difference_in_changes_between_members_as_percent_of_their_mean_size": 50.5}, "B2GP-PLYP-D3(BJ) against ωB97M-V": {"on_each_member's_sign": {"agree": 4, "disagree": 0}, "on_each_pair's_order": {"agree": 3, "disagree": 0, "too_close_to_tell": 3}, "mean_difference": -0.015, "mean_absolute_difference_as_percent_of_the_mean_size": 6.9, "mean_absolute_difference_in_changes_between_members_as_percent_of_their_mean_size": 25.4}, "CCSD(T) against ωB97M-V": {"on_each_member's_sign": {"agree": 4, "disagree": 0}, "on_each_pair's_order": {"agree": 4, "disagree": 0, "too_close_to_tell": 2}, "mean_difference": 0.05, "mean_absolute_difference_as_percent_of_the_mean_size": 7.4, "mean_absolute_difference_in_changes_between_members_as_percent_of_their_mean_size": 17.8}}}, {"quantity": "the peak of the total cross section for ionisation by electrons, in Å²", "methods_and_checks": ["The binary-encounter-Bethe (BEB) model, on PySCF's Hartree–Fock orbitals with its threshold moved to DFT's ionisation energy, or on G₀W₀'s levels from ωB97X-D3(BJ). Both have core potentials beyond Ne. On 1 measured peak cross section of a transition metal's compound, BEB on Hartree–Fock's levels is off by 0.30 Å² (2.0%), but that is too few to judge."], "members": [{"member": "HfCl", "note": "In the reference determinant of B2GP-PLYP-D3(BJ), HfCl is a mixture of spins (⟨S²⟩ is 0.90, against 0.75 for a pure doublet), which makes B2GP-PLYP-D3(BJ) less sure.", "BEB on Hartree–Fock's levels": 9.36, "BEB on G₀W₀'s levels": 10.0}, {"member": "HfClBr", "note": "In ωB97M-V, HfClBr is a mixture of spins (⟨S²⟩ is 0.17, against 0.00 for a pure singlet), and no energy is corrected for that.", "BEB on Hartree–Fock's levels": 11.9, "BEB on G₀W₀'s levels": 13.0}, {"member": "HfClBr2", "BEB on Hartree–Fock's levels": 14.7, "BEB on G₀W₀'s levels": 16.3}, {"member": "HfClBr3", "BEB on Hartree–Fock's levels": 17.5, "BEB on G₀W₀'s levels": 19.7}], "agreement": {"BEB on G₀W₀'s levels against BEB on Hartree–Fock's levels": {"on_each_member's_sign": {"agree": 4, "disagree": 0}, "on_each_pair's_order": {"agree": 6, "disagree": 0}, "mean_difference": 1.39, "mean_absolute_difference_as_percent_of_the_mean_size": 10.4, "mean_absolute_difference_in_changes_between_members_as_percent_of_their_mean_size": 19.0}}}, {"quantity": "the mean static electronic polarisability, in Å³", "methods_and_checks": ["ωB97M-V without its VV10 term, in PySCF, with all electrons in x2c-TZVPPall and diffuse functions. The polarisability is the electronic part alone, from the dipole in small static fields. The check that follows covers only the members that are marked as within it. On 16 measured polarisabilities (of hydrides, halides, three metallocenes and OsO4), ωB97M-V is off by a mean of 0.31 Å³ (3.6%), which passes the limit of 6% that was set beforehand, as do its trends."], "members": [{"member": "HfCl", "note": "In the reference determinant of B2GP-PLYP-D3(BJ), HfCl is a mixture of spins (⟨S²⟩ is 0.90, against 0.75 for a pure doublet), which makes B2GP-PLYP-D3(BJ) less sure.", "ωB97M-V": 14.1}, {"member": "HfClBr", "note": "In ωB97M-V, HfClBr is a mixture of spins (⟨S²⟩ is 0.17, against 0.00 for a pure singlet), and no energy is corrected for that.", "ωB97M-V": 13.5}, {"member": "HfClBr2", "ωB97M-V": 14.8}, {"member": "HfClBr3", "ωB97M-V": 17.3}]}]}